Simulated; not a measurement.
{"formula": "Ca2SnGe2", "space_group": "P4/mbm", "property": "optical response and colour of a metal", "method": {"name": "r²SCAN", "program": "dft", "known_error": "In our tests on 21 metals, its reflectance near 633 nm missed the measured one by 4 percentage points in the median, but by 19 to 28 in copper, TiN and AuAl₂, and in an earlier test by 38 in VN."}, "notes": ["The spectrum is that of independent particles, without local fields or spin–orbit coupling. The free electrons' damping isn't calculated, but taken as 0.1 eV. The transitions between bands are smeared by 0.1 eV, and their lifetimes, which would smooth peaks and dips, are left out.", "A reflectance is a flat surface's at normal incidence, and the colour is that of its mirror reflection in daylight. They and ε are means over polarisations. The film is free-standing and has that mean ε, and the sunlight is AM1.5G. The sphere is far smaller than the wavelength, and a value for a range is a mean over photon energy. The dip is the lowest clear local minimum from 390 to 750 nm, and its place is only rough.", "The lowest plasmon is taken as the first energy at which ε₁ rises through zero with an ε₂ under 2, or under 5 if that zero is sharp. The strongest peak of energy loss can lie far higher. Over 8 eV ε₁ often grazes zero, so the plasmon can be many eV wide, and another zero could have counted. Its energy hasn't been tested against measurement."], "structure": {"cell": {"a": 7.415, "c": 4.457}, "sites": [["Ca", "4g", 0.1772, 0.6772, 0], ["Sn", "2b", 0, 0, 0.5], ["Ge", "4h", 0.381, 0.881, 0.5]], "relaxed_in": "r²SCAN", "starting_structure": "a calculated one from the Materials Project"}, "values": {"unscreened_plasma_energy_of_free_electrons_eV": 4.13, "least_unscreened_plasma_energy_over_polarisations_eV": 3.23, "polarisation_of_plasmon_and_onset": "across c", "lowest_plasmon_eV": 13.54, "interband_onset_eV": null, "reflectance_percent": {"450 nm": 52, "550 nm": 58, "633 nm": 51, "650 nm": 51}, "permittivity_at_633_nm": {"ε1": -3.0, "ε2": 26}, "dip_in_reflectance": {"wavelength_nm": 400, "reflectance_percent": 43}, "interband_ε2": {"0.5 eV": 55, "0.75 eV": 33, "1 eV": 17, "1.25 eV": 17, "1.5 eV": 24, "2 eV": 25, "3 eV": 10, "5 eV": 6.8}, "plasmonic_quality_−ε1/ε2_at_633_nm": 0.11, "colour_CIELAB": {"L*": 79, "a*": -5, "b*": 4, "C*": 6}, "sunlight_absorbed_by_an_opaque_piece_percent": 44, "daylight_through_a_10_nm_film_percent": 22, "width_of_hyperbolic_range_eV": 0.0, "absorption_of_a_small_sphere_in_water_um2_per_um3": {"400 to 700 nm": 15, "700 to 1350 nm": 8.2}, "mean_interband_ε2_from_800_to_2500_nm": 27}, "ground_state": {"method": "r²SCAN", "program": "dft", "energy_above_hull_meV_per_atom": 19, "magnetic_order": "none"}, "notes_on_the_results": {"notes": ["The free electrons' plasma energy is 4.13 eV (4.5 across c and 3.2 along c). The plasmon is given for light polarised across c, where the crystal conducts best. That polarisation's ε₁ first rises through zero at 1.09 eV, but with an ε₂ of 21 that is too damped to count as a plasmon. The lowest zero that is sharp, or has little loss, is the plasmon at 13.54 eV.", "Up to 8 eV, the mean ε₂ of the transitions between bands has a local peak of 27 at 1.8 eV. For light polarised across c, the ε₂ of the transitions between bands is already over 1 at 0.3 eV, the lowest energy that is looked at, so no onset is given. A clear window, in which it stays under 1 just above the plasmon, is looked for only where the plasmon lies under 5 eV.", "At 633 nm, by axis, ε is −6.4 + 37i across c and 3.9 + 4.0i along c. Depending on the polarisation, it reflects 66% across c and 20% along c, a contrast of 45 points by the unrounded values.", "Between 0.5 and 5 eV, a small sphere of it in water absorbs with its most prominent peak at 2.96 eV, where its cross-section for each volume is 25 μm² per μm³ and ε is −5.1 + 12i for the polarisation that absorbs most. By 5 eV that cross-section has risen further, to 96. The sphere's plasmon needs ε₁ near −3.5 and a small ε₂.", "From 1.84 eV to 4.96 eV, ε₁ is negative for one polarisation and positive for another, and that is the widest of several such stretches. But to count as hyperbolic it has to be larger in size than ε₂ in both, and no such range is 0.05 eV wide. Within that stretch it comes nearest at 4.32 eV, where ε is −6.4 + 6.1i across c and 5.9 + 7.8i along c."]}, "run_times": {"this_property": ["r²SCAN single point with independent-particle optics (10 atoms, 250 k-points, 89 empty bands): 11 min on 4 vCPUs (AMD EPYC)."]}}